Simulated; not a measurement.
{"formula": "K4HgAs2", "space_group": "R-3m", "property": "quasiparticle band gap", "method": {"name": "G₀W₀ from r²SCAN, without phonons or spin–orbit coupling, but for the values that name the coupling", "program": "dft", "known_error": "In our tests on 16 semiconductors with heavy atoms, none an oxide, G₀W₀ from r²SCAN missed the measured band gap by 0.2 eV on average without spin–orbit coupling, and by 0.13 with it."}, "notes": ["For the gap with spin–orbit coupling, each band edge is moved as the coupling moves it in r²SCAN.", "The DFT code gives the quasiparticle levels, and our own scripts extrapolate them in plane waves and k-points and interpolate them onto a denser mesh of k-points.", "Coordinates of k are in the reciprocal axes of the conventional cell."], "structure": {"cell": {"a": 5.7, "c": 27.749}, "sites": [["K", "6c", 0, 0, 0.2073], ["K", "6c", 0, 0, 0.3878], ["Hg", "3a", 0, 0, 0], ["As", "6c", 0, 0, 0.0894]], "relaxed_in": "r²SCAN+rVV10", "starting_structure": "a measured one from the Crystallography Open Database"}, "values": {"band_gap_eV": 1.87, "gap_type": "indirect", "valence_top_at": "zone-boundary point k = (0, 0.5, 1)", "conduction_bottom_at": "Γ", "least_direct_gap_eV": 1.93, "least_direct_gap_at": "Γ", "numerical_error_eV": 0.06, "quasiparticle_weight_at_valence_top": 0.73, "quasiparticle_weight_at_conduction_bottom": 0.79, "gap_between_the_same_states_in_r²SCAN_eV": 1.14, "gap_between_the_same_states_with_bare_exchange_eV": 5.8, "band_gap_with_spin_orbit_eV": 1.85, "gap_type_with_spin_orbit": "direct, or nearly so", "valence_top_with_spin_orbit_at": "Γ", "least_direct_gap_with_spin_orbit_eV": 1.85}, "ground_state": {"method": "r²SCAN+rVV10", "program": "dft", "energy_above_hull_meV_per_atom": 0, "band_gap_eV": 1.07, "band_gap_with_spin_orbit_eV": 1.06, "magnetic_order": "none"}, "notes_on_the_results": {"notes": ["G₀W₀ starts from r²SCAN without rVV10, whose gap on this structure is 1.14 eV.", "On 49 k-points, with the screening and the empty bands cut off at 100 eV, G₀W₀'s gap is an unconverged 1.79 eV. Extrapolating the mesh, from 32 and 49 points, changes that by 0.00 eV. Extrapolating the basis, by runs with harder PAW files and cutoffs of up to 260 eV on a coarser mesh, and by a remainder that is fitted to higher cutoffs in small cells, changes it by +0.08 eV. An edge lies between the mesh's points, where the correction is interpolated. The numerical error is about ±0.06 eV, mostly from the basis.", "Spin–orbit coupling changes r²SCAN's gap by under 0.02 eV."]}, "run_times": {"this_property": ["G₀W₀@r²SCAN quasiparticle energies with their ground state, 4 runs (7 atoms): from 13 s (4 k-points, 634 bands, 100 eV screening cutoff) to 53 s (32 k-points, 634 bands, 100 eV screening cutoff) on 4 vCPUs (Intel Xeon), summing to 2.1 min.", "G₀W₀@r²SCAN quasiparticle energies with their ground state, 2 runs (7 atoms): 12 s (49 k-points, 634 bands, 100 eV screening cutoff) and 26 s (4 k-points, 2,521 bands, 260 eV screening cutoff) on 16 vCPUs.", "r²SCAN+rVV10 single point with band energies (7 atoms, 32 k-points, bands at 11 k-points): 9 s on 4 vCPUs (Intel Xeon).", "r²SCAN single point, 2 runs (7 atoms): 6 s (32 k-points) and 11 s (196 k-points) on 4 vCPUs (AMD EPYC).", "r²SCAN single point with band energies, 3 runs (7 atoms, 32 k-points): from 5 s (bands at 12 k-points) to 13 s (bands at 47 k-points) on 4 vCPUs (AMD EPYC), summing to 26 s.", "r²SCAN+SOC single point with band energies (7 atoms, 32 k-points, with a search for the band edges over many further k-points): 6 s on 16 vCPUs (AMD EPYC).", "Together these used 23 vCPU-minutes."]}}